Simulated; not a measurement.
{"formula": "MoO3", "space_group": "Pnma", "property": "the electronic and static permittivities, Born charges and optical vibrations at Γ", "method": {"name": "the dielectric response, starting from the crystal as relaxed in r²SCAN+rVV10", "program": "our DFT code", "run_in": "r²SCAN+rVV10", "as_run": ["Our DFT code calculated the response to a field by perturbation theory in r²SCAN, and the vibrations at Γ from displacements in r²SCAN+rVV10, for the relaxed crystal."], "by_quantity": ["birefringence: r²SCAN, of the electrons alone, at long wavelengths; in size", "electronic permittivity: r²SCAN", "refractive index: r²SCAN, of the electrons alone, at long wavelengths"], "in_general": "Perturbation theory gives the electronic permittivity and, except in most magnets, the Born charges. Where it can't take the ground state's functional, another stands in. Harmonic vibrations give the ions' part. Against measurements, r²SCAN's electronic permittivity was typically 5% off (HSE06's 2%), at worst 31% high or 66% low, and the top frequency 3%. Across 120 crystals, r²SCAN's static permittivity was typically 4% off below 20, and 21% above. Our DFT code gives the electrons' response and force constants. A repeat uses VASP. Our own scripts take slopes where runs give only forces or Berry phases, impose symmetry and sum rules, find the modes, and apply Gonze and Lee's formulas."}, "notes": ["Our DFT code calculated the response to a field by perturbation theory in r²SCAN, and the vibrations at Γ from displacements in r²SCAN+rVV10, for the relaxed crystal."], "structure": {"cell": {"a": 13.766, "b": 3.677, "c": 3.907}, "sites": [["Mo", "4c", 0.105, 0.25, 0.0779], ["O", "4c", 0.0889, 0.25, 0.5205], ["O", "4c", 0.2256, 0.25, 0.0345], ["O", "4c", 0.4338, 0.25, 0.4999]], "relaxed_in": "r²SCAN+rVV10", "starting_structure": "a measured one from the Crystallography Open Database"}, "values": {"electronic_permittivity": "5.06 (in r²SCAN)", "static_permittivity": 15.5, "refractive_index": "2.25 (in r²SCAN)", "birefringence": "0.368 (in r²SCAN)", "lowest_optical_vibration_at_Γ_in_cm⁻¹": 51, "highest_vibration_at_Γ_without_the_longitudinal_shift_in_cm⁻¹": 1058, "highest_vibration_at_Γ_with_the_longitudinal_shift_in_cm⁻¹": 1061}, "notes_on_the_results": {"notes": ["Electronic permittivity ε∞, with the ions held: 4.15 along a, 5.78 along b and 5.26 along c, with a mean of 5.06. Well below the gap and above the vibrations, the mean gives a refractive index of 2.250, and the birefringence is 0.368. Light that passes straight through the layers has indices of 2.294 and 2.405, which differ by 0.111.", "Born charges in e, as means over directions: Mo +6.37 (principal values +4.67, +6.79 and +7.64), O1 −2.24 (principal values −4.90, −1.15 and −0.67), O2 −1.20 (principal values −2.43, −0.59 and −0.58), O3 −2.92 (principal values −5.90, −1.82 and −1.05).", "Static permittivity, with the ions free and the cell held: 6.61 along a, 29.0 along b and 11.0 along c, with a mean of 15.5. For a field straight across the layers it is 6.61. Of the 10.5 that the ions add to the mean, 5.01 comes from the vibration at 254 cm⁻¹ (kinetic energy 71% O and 29% Mo), 2.15 from that at 534 cm⁻¹ (96% O) and 0.88 from that at 788 cm⁻¹ (90% O). The lowest vibration that adds 0.1 or more is at 193 cm⁻¹ (100% O), and adds 0.57. The polar vibrations' mean frequency, weighted by what each adds and taken over inverse squares, is 303 cm⁻¹. That leaves out those under 193 cm⁻¹, which together add only 0.02.", "Optical vibrations at Γ, without the longitudinal shift, run from 51 to 1058 cm⁻¹, and number 45. The lowest one's kinetic energy is 67% Mo and 33% O, and the highest one's 85% O and 15% Mo. With the field that a long polar wave brings, the highest frequency in any direction is 1061 cm⁻¹."]}, "run_times": {"this_calculation": ["Our DFT code, r²SCAN+rVV10 finite-difference Γ-point phonons with their ground state (16 atoms, 50 k-points): 2.6 min on 16 vCPUs (AMD EPYC).", "Our DFT code, r²SCAN DFPT permittivity and Born charges with their ground state (16 atoms, 50 k-points, 144-point k-mesh for the field's response in a reduced basis): 2.3 min on 16 vCPUs (AMD EPYC).", "Together these used 78 vCPU-minutes."]}}